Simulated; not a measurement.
{"material": "amorphous SiO₂/largely crystalline HfO₂ with an oxide layer of 75% Ta and 25% Mo", "family": "dipole layers between amorphous silica and largely crystalline hafnia", "design": {"dopant": "Mo", "codopant": "Ta", "share": 75}, "added_cations_1e14_per_cm2": {"Mo": 1.81, "Ta": 5.44}, "method": "Learned potentials made this structure. NEP89 quenched the two films, and PET-MAD relaxed them, and then, with every mass set to 25 u, melted the middle of the stack at 5000 K, held it at 3200 K for 4.5 ps, cooled it to 1400 K in 9 ps and then to 100 K, and relaxed it. r²SCAN at 500 eV (PAW, Γ point, dipole correction) then relaxed it for up to 12 steps, towards 0.12 eV/Å. Atoms tagged 0 stayed where the potentials put them, and those tagged 2 moved as one body. The undoped stacks' and crystalline oxides' values were calculated beforehand in the DFT code, with the same PAW files. A threshold shift is the vacuum step of a blank, which is the same stack with a layer of HfO₂, less this stack's.", "check_against_measurements": "This method missed its check: for six elements, differences between mean shifts were 0.32 V off, where 0.25 was allowed and predicting no change gives 0.44. That supports a large change's direction, and not its size. The other quantities are unchecked. No measured shift was compared for Mo.", "limits": "There is no silicon channel, gate metal or fixed charge, and the layer was put at the interface by hand. The potentials have no explicit long-range electrostatics. PET-MAD's energies favour large dipoles more than r²SCAN's do, so it probably exaggerates differences between layers. The slab's free faces can set its gap. The melt's height is fixed by an assumed volume for each oxide, which the added thickness mostly repeats.", "note": "This is one small glass. Its step scatters from glass to glass by 0.6 to 1.2 V, depending on the layer, so only the mean of many is a prediction. A state's shares are as the DFT code divides it among the atoms, and another division would give other shares.", "zero_of_the_shifts": "The blank only adds HfO₂ to HfO₂, which should shift nothing, yet its vacuum step lies 0.26 ± 0.05 V from that of the stack with no layer, for an unknown cause. So the zero of these shifts is unsure by about that much, and those from the blank were mostly more negative than the measured ones.", "threshold_shift_of_all_cells_V": {"mean": -0.332, "standard_error": 0.071, "cells": 123, "mean_from_the_stack_with_no_layer": -0.061}, "r2SCAN": {"vacuum_step_hafnia_less_silica_eV": -0.901, "slab_gap_eV": 2.718, "highest_filled_state_shares": {"O": 0.95, "Si": 0.0, "Hf": 0.01, "Ta": 0.03, "Mo": 0.0}, "lowest_empty_state_shares": {"O": 0.37, "Si": 0.01, "Hf": 0.02, "Ta": 0.02, "Mo": 0.59}, "threshold_shift_V": -0.889, "largest_force_left_eV_per_angstrom": 0.104, "dopants": {"Mo": {"effective_coordination_number": 4.09, "oxygen_bond_angstrom": 1.807, "share_of_its_oxygens_on_Si": 0.11, "share_of_its_oxygens_on_Hf": 0.33}, "Ta": {"effective_coordination_number": 4.68, "oxygen_bond_angstrom": 1.907, "share_of_its_oxygens_on_Si": 0.05, "share_of_its_oxygens_on_Hf": 0.5}}, "Si_O_Si_bridges": 47, "oxygens_on_one_Si": 2, "O_O_bonds": 0}, "structure_from_the_learned_potentials": {"cell_angstrom": [10.5, 10.5, 30.0], "elements": "O O Si O Si O Si O O O O Si O Si O O Si O O O O O O Si O O O O Si O O O Si Si Si O O Si O O Si O Si O O Si Si O O Si O Si Si O Si Si O O O O O O O O O O O Si O O Si Si Hf O O Hf O Hf Hf O O O O O O Hf O Hf O O O O O Hf Hf O Hf Hf O O Hf Hf O O Hf Hf Hf O O Hf O Hf O O O O O O Hf Hf O O O Hf O Hf O O O O O O O O O O O O Hf O O O Hf Hf O O O O O O O Ta O Ta Ta O O O Ta O Ta Mo O Ta O O O O O Mo O O O", "tags": "11100011000100101010111111001111011110100100110001010000101110011011010122222211221222221121222212211121121121211122221212121121112111112112112111111111111111111111111111111", "positions_angstrom": [[7.091, 2.647, 10.394], [3.502, 5.531, 9.918], [0.584, 6.257, 10.888], [10.055, 2.446, 8.964], [4.059, 4.326, 6.014], [10.076, 6.903, 7.806], [3.426, 6.155, 11.415], [0.879, 5.271, 17.337], [9.13, 8.247, 5.927], [6.52, 6.773, 7.769], [8.006, 0.011, 5.859], [4.356, 8.881, 10.6], [5.602, 4.932, 5.948], [1.937, 6.441, 5.706], [1.159, 7.305, 9.761], [5.473, 0.71, 6.596], [6.335, 5.374, 11.917], [7.048, 4.171, 8.001], [7.259, 6.682, 12.214], [9.766, 10.467, 7.712], [9.29, 0.468, 10.23], [5.594, 8.131, 9.907], [3.547, 9.59, 9.378], [2.878, 0.57, 9.346], [4.846, 3.387, 9.31], [9.836, 6.986, 11.624], [3.003, 5.303, 5.168], [2.064, 6.485, 7.331], [8.755, 10.468, 12.94], [6.942, 3.998, 12.616], [2.046, 3.414, 9.356], [4.73, 5.562, 12.225], [3.913, 1.186, 6.441], [8.346, 7.648, 11.449], [6.399, 3.802, 9.451], [4.692, 10.004, 11.734], [1.857, 5.898, 11.862], [9.46, 9.825, 6.222], [6.496, 5.172, 10.312], [7.665, 1.368, 8.054], [1.809, 9.397, 5.964], [8.066, 7.773, 9.834], [6.841, 5.403, 6.946], [6.835, 9.361, 7.973], [8.281, 9.113, 12.164], [0.527, 3.34, 9.93], [6.793, 7.977, 8.828], [0.389, 10.054, 5.438], [3.007, 0.001, 5.731], [4.139, 1.033, 11.902], [3.948, 2.685, 5.722], [3.454, 4.18, 9.046], [1.074, 7.456, 8.167], [0.328, 6.162, 5.401], [9.141, 1.09, 8.728], [9.542, 6.713, 6.279], [2.804, 1.218, 12.829], [3.537, 4.511, 7.495], [3.661, 1.468, 10.43], [5.367, 1.953, 12.384], [0.037, 4.855, 10.227], [3.166, 1.264, 7.886], [1.465, 8.93, 7.526], [0.456, 2.427, 11.288], [3.525, 7.76, 11.383], [2.218, 7.992, 5.202], [10.379, 0.216, 12.519], [6.866, 2.454, 12.017], [8.254, 5.712, 6.166], [1.375, 0.352, 9.995], [6.946, 0.243, 7.102], [0.19, 0.834, 11.017], [9.851, 8.825, 24.395], [2.847, 2.328, 22.826], [8.096, 4.732, 24.821], [8.1, 0.918, 23.306], [9.846, 2.33, 22.823], [4.598, 0.918, 23.309], [1.21, 5.244, 19.342], [2.828, 1.322, 19.297], [2.848, 7.576, 22.809], [1.099, 9.97, 24.827], [2.92, 2.21, 15.516], [8.102, 9.974, 24.827], [9.85, 5.048, 23.007], [6.35, 8.827, 24.399], [6.348, 10.303, 23.017], [1.101, 6.164, 23.289], [6.278, 6.296, 19.236], [8.151, 3.724, 20.972], [4.596, 9.973, 24.832], [2.943, 6.32, 19.185], [9.854, 7.576, 22.807], [2.85, 3.581, 24.407], [6.349, 3.584, 24.402], [8.097, 2.288, 24.778], [2.836, 2.702, 20.784], [9.848, 3.582, 24.405], [9.851, 10.302, 23.011], [8.638, 10.208, 14.534], [4.565, 0.084, 19.402], [4.718, 4.848, 18.841], [4.6, 2.286, 24.783], [8.193, 1.154, 21.046], [6.319, 7.582, 20.742], [1.099, 0.917, 23.305], [9.811, 2.566, 20.672], [1.206, 6.432, 21.125], [1.099, 7.528, 24.765], [9.849, 7.798, 20.666], [1.1, 4.726, 24.823], [8.081, 5.148, 19.415], [0.197, 1.67, 15.269], [2.415, 10.044, 15.08], [6.349, 5.049, 23.001], [8.102, 7.534, 24.76], [6.344, 2.329, 22.822], [2.851, 5.046, 23.009], [2.937, 7.697, 20.648], [8.1, 6.167, 23.287], [9.465, 3.601, 18.713], [4.601, 4.73, 24.823], [8.095, 6.419, 21.158], [2.849, 8.825, 24.397], [1.071, 1.199, 21.164], [8.244, 10.446, 19.195], [1.095, 2.283, 24.78], [4.818, 8.934, 20.477], [1.186, 8.895, 20.913], [4.628, 3.696, 20.697], [6.351, 7.579, 22.808], [4.698, 5.867, 16.971], [4.561, 6.503, 21.25], [8.163, 5.849, 17.427], [1.174, 2.625, 17.442], [1.011, 3.749, 20.753], [4.603, 7.533, 24.76], [7.884, 8.892, 20.504], [6.409, 2.556, 20.654], [2.849, 10.301, 23.013], [9.897, 6.277, 19.375], [4.544, 1.182, 21.146], [4.6, 6.165, 23.288], [1.088, 10.359, 19.517], [2.793, 3.823, 18.956], [2.096, 5.114, 14.773], [1.899, 7.755, 16.349], [6.15, 0.554, 15.61], [9.771, 6.198, 14.993], [8.652, 0.786, 17.085], [4.211, 7.122, 14.515], [1.082, 6.13, 15.747], [7.16, 9.453, 17.754], [8.296, 5.29, 15.75], [9.872, 2.285, 17.142], [4.55, 8.504, 16.806], [7.923, 1.345, 12.573], [9.926, 9.21, 19.164], [1.823, 1.177, 14.494], [4.614, 3.31, 17.44], [3.107, 2.291, 17.455], [7.384, 10.0, 15.993], [1.296, 10.419, 17.454], [2.739, 9.352, 16.898], [6.638, 5.785, 15.081], [2.847, 9.167, 18.976], [9.981, 1.244, 19.089], [6.35, 0.996, 19.268], [6.536, 3.816, 19.045], [5.266, 7.09, 15.81], [6.79, 8.373, 15.423], [8.822, 3.496, 16.039], [3.984, 0.51, 17.365]]}, "structure_after_r2SCAN": {"cell_angstrom": [10.5, 10.5, 30.0], "elements": "O O Si O Si O Si O O O O Si O Si O O Si O O O O O O Si O O O O Si O O O Si Si Si O O Si O O Si O Si O O Si Si O O Si O Si Si O Si Si O O O O O O O O O O O Si O O Si Si Hf O O Hf O Hf Hf O O O O O O Hf O Hf O O O O O Hf Hf O Hf Hf O O Hf Hf O O Hf Hf Hf O O Hf O Hf O O O O O O Hf Hf O O O Hf O Hf O O O O O O O O O O O O Hf O O O Hf Hf O O O O O O O Ta O Ta Ta O O O Ta O Ta Mo O Ta O O O O O Mo O O O", "tags": "11100011000100101010111111001111011110100100110001010000101110011011010122222211221222221121222212211121121121211122221212121121112111112112112111111111111111111111111111111", "positions_angstrom": [[7.125, 2.628, 10.375], [3.5, 5.537, 9.902], [0.601, 6.25, 10.878], [10.055, 2.446, 8.964], [4.059, 4.326, 6.014], [10.076, 6.903, 7.806], [3.444, 6.125, 11.414], [1.126, 5.115, 17.194], [9.13, 8.247, 5.927], [6.52, 6.773, 7.769], [8.006, 0.011, 5.859], [4.365, 8.847, 10.597], [5.602, 4.932, 5.948], [1.937, 6.441, 5.706], [1.169, 7.309, 9.759], [5.473, 0.71, 6.596], [6.37, 5.351, 11.912], [7.048, 4.171, 8.001], [7.268, 6.682, 12.196], [9.766, 10.467, 7.712], [9.315, 0.463, 10.219], [5.593, 8.098, 9.898], [3.544, 9.552, 9.38], [2.916, 0.55, 9.337], [4.864, 3.396, 9.314], [9.847, 6.968, 11.61], [3.003, 5.303, 5.168], [2.064, 6.485, 7.331], [8.826, 10.44, 12.904], [7.003, 3.975, 12.594], [2.068, 3.396, 9.36], [4.756, 5.5, 12.183], [3.913, 1.186, 6.441], [8.362, 7.634, 11.428], [6.422, 3.796, 9.453], [4.738, 9.969, 11.716], [1.869, 5.882, 11.853], [9.46, 9.825, 6.222], [6.546, 5.159, 10.308], [7.665, 1.368, 8.054], [1.809, 9.397, 5.964], [8.077, 7.772, 9.816], [6.841, 5.403, 6.946], [6.835, 9.361, 7.973], [8.316, 9.107, 12.119], [0.543, 3.339, 9.92], [6.793, 7.977, 8.828], [0.389, 10.054, 5.438], [3.007, 0.001, 5.731], [4.22, 1.008, 11.853], [3.948, 2.685, 5.722], [3.469, 4.176, 9.048], [1.074, 7.456, 8.167], [0.328, 6.162, 5.401], [9.141, 1.09, 8.728], [9.542, 6.713, 6.279], [2.862, 1.197, 12.727], [3.537, 4.511, 7.495], [3.766, 1.433, 10.374], [5.439, 1.919, 12.36], [0.06, 4.858, 10.197], [3.166, 1.264, 7.886], [1.465, 8.93, 7.526], [0.464, 2.433, 11.28], [3.548, 7.729, 11.397], [2.218, 7.992, 5.202], [10.443, 0.185, 12.475], [6.934, 2.433, 12.001], [8.254, 5.712, 6.166], [1.414, 0.38, 9.98], [6.946, 0.243, 7.102], [0.221, 0.841, 10.991], [10.1, 8.696, 24.258], [3.096, 2.199, 22.689], [8.345, 4.603, 24.685], [8.348, 0.788, 23.17], [10.094, 2.201, 22.686], [4.847, 0.788, 23.173], [1.455, 5.096, 19.197], [3.058, 1.168, 19.158], [3.096, 7.446, 22.673], [1.348, 9.84, 24.69], [3.057, 2.107, 15.393], [8.351, 9.845, 24.691], [10.098, 4.919, 22.87], [6.598, 8.697, 24.262], [6.596, 10.173, 22.88], [1.349, 6.034, 23.153], [6.512, 6.143, 19.099], [8.381, 3.588, 20.846], [4.844, 9.844, 24.695], [3.186, 6.168, 19.052], [10.103, 7.447, 22.67], [3.098, 3.452, 24.271], [6.597, 3.455, 24.266], [8.346, 2.159, 24.642], [3.067, 2.547, 20.649], [10.096, 3.453, 24.268], [10.099, 10.173, 22.874], [8.772, 10.12, 14.484], [4.809, -0.059, 19.232], [4.96, 4.69, 18.698], [4.849, 2.157, 24.646], [8.428, 1.013, 20.925], [6.558, 7.434, 20.604], [1.348, 0.788, 23.168], [10.042, 2.432, 20.546], [1.452, 6.287, 20.981], [1.348, 7.398, 24.628], [10.095, 7.642, 20.534], [1.348, 4.597, 24.686], [8.313, 5.007, 19.276], [0.33, 1.536, 15.21], [2.617, 9.936, 14.947], [6.598, 4.92, 22.865], [8.35, 7.404, 24.624], [6.593, 2.199, 22.686], [3.1, 4.917, 22.872], [3.182, 7.552, 20.503], [8.348, 6.037, 23.151], [9.679, 3.453, 18.596], [4.849, 4.601, 24.687], [8.338, 6.276, 21.016], [3.097, 8.695, 24.261], [1.315, 1.057, 21.028], [8.459, 10.289, 19.109], [1.343, 2.154, 24.643], [5.071, 8.786, 20.286], [1.43, 8.748, 20.779], [4.861, 3.549, 20.555], [6.6, 7.45, 22.672], [4.893, 5.723, 16.848], [4.807, 6.372, 21.114], [8.399, 5.729, 17.291], [1.368, 2.468, 17.364], [1.241, 3.601, 20.607], [4.851, 7.404, 24.624], [8.127, 8.747, 20.408], [6.639, 2.424, 20.524], [3.098, 10.172, 22.877], [10.142, 6.124, 19.243], [4.767, 1.026, 20.997], [4.848, 6.036, 23.151], [1.317, 10.209, 19.387], [3.027, 3.67, 18.82], [2.306, 4.978, 14.612], [2.06, 7.629, 16.176], [6.301, 0.386, 15.545], [9.965, 5.971, 14.86], [8.839, 0.588, 17.008], [4.437, 6.997, 14.388], [1.282, 5.974, 15.595], [7.289, 9.31, 17.714], [8.48, 5.102, 15.633], [10.064, 2.107, 17.052], [4.733, 8.36, 16.692], [7.995, 1.328, 12.563], [10.151, 9.062, 19.05], [1.95, 1.056, 14.407], [4.839, 3.145, 17.306], [3.307, 2.154, 17.328], [7.545, 9.854, 15.949], [1.473, 10.257, 17.322], [2.929, 9.2, 16.755], [6.819, 5.626, 14.973], [3.064, 9.017, 18.829], [10.199, 1.09, 18.974], [6.581, 0.876, 19.148], [6.773, 3.666, 18.902], [5.474, 6.948, 15.698], [7.014, 8.205, 15.358], [8.963, 3.308, 15.972], [4.163, 0.371, 17.208]]}, "run_times": ["melt and quench of 2 cells with the learned potential PET-MAD, 64 runs (173 atoms): 2,261 to 5,002 s each on 4 vCPUs (AMD EPYC, Intel Xeon).", "r²SCAN relaxation, 128 runs (173 atoms): 143 to 1,154 s each on 16 vCPUs (AMD EPYC, Intel Xeon).", "HSE06 single point, 4 runs (173 atoms): 465 to 1,065 s each on 16 vCPUs (AMD EPYC, Intel Xeon)."]}